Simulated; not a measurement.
{"formula": "Ge", "space_group": "Fd-3m", "property": "point defect", "of": {"defect": "Ge vacancy", "site": ["Ge", "8a", 0.125, 0.125, 0.125]}, "method": {"name": "HSE06 supercell at one k-point, with the atoms held where r²SCAN left them after a search in PBEsol, and corrected for its size", "program": "VASP 6.6.1, with our DFT code for the band gap and the permittivities, and pydefect 0.10.1 for the correction", "known_error": "This sort of defect wasn't checked systematically, but donors' levels deeper than 0.1 eV were 0.3 eV from measured ones on average, and anion vacancies' 0.5 eV."}, "notes": ["In silicon so small a cell misses the pairing of the vacancy's bonds, so +1 comes out stable, which it isn't, and in r²SCAN the levels were 0.4 eV off.", "Charges from +2 to −4 were calculated, in a supercell of 68 atoms whose images lie 10.8 Å apart. There, at one mean-value k-point, away from Γ, VASP relaxed 24 defect structures with PBEsol, and then, with r²SCAN, the best at each charge that the defect held. A relaxation stops, often at its first step in the second functional, once it is predicted to gain under 4 meV more in the first or 8 meV in the second, and that gain is counted. One that runs out of steps may have up to 50 meV left. The size correction (after Kumagai and Oba) uses a static permittivity of 11.6. Of three sites it is on the one that is lowest at a charge of 0, by 0.38 and 0.40 eV in PBEsol. Its other charges were started only there, and on another site its levels may differ."], "caution": "Some of these results are doubtful; see the notes after them.", "structure": {"origin_choice": 2, "cell": {"a": 15.249}, "sites": [["Ge", "8a", 0.125, 0.125, 0.125], ["Ge", "32e", 0.2169, 0.2169, 0.2169], ["Ge", "96g", 0.0674, 0.0674, 0.3704]], "relaxed_in": "r²SCAN", "starting_structure": "a calculated one from the Materials Project"}, "values": {"host_band_gap_eV": 1.42, "stable_charges": [2, 1, 0], "transition_levels": [{"charges": "+2/+1", "above_valence_band_eV": 0.54, "below_conduction_band_eV": 0.88}, {"charges": "+1/0", "above_valence_band_eV": 0.56, "below_conduction_band_eV": 0.86}]}, "ground_state": {"method": "r²SCAN", "program": "our DFT code", "energy_above_hull_meV_per_atom": 45, "magnetic_order": "none"}, "notes_on_the_results": {"notes": ["VASP then ran HSE06 on five of the defect's structures and on the perfect cell, with the atoms held. Those are the states that were stable in r²SCAN or might become so, and the hybrid hasn't tested any other charge. The valence-band top is the perfect cell's highest level, moved by r²SCAN's step from its k-point to the true top, and the gap of 1.4 eV is HSE06's by our DFT code.", "As the Fermi level rises through the gap, the defect's charge goes from +2 to +1, then 0. (+2/+1) lies 0.54 eV above the valence-band top and 0.88 eV below the conduction-band bottom. (+1/0) lies 0.56 eV above the valence-band top and 0.86 eV below the conduction-band bottom. No negative state was found to be stable in the gap (though the crossing (0/−1) lies only 0.01 eV inside the conduction band).", "Counting from the valence-band top, the study from r²SCAN's energies, in the same gap, has (+2/+1) at 0.40 eV; (+1/0) at 0.50 eV; (0/−1) at 1.30 eV.", "At a charge of 0, its 4 nearest Ge (at first 2.43 Å away) move about 0.25 Å inwards. At a charge of +1, with one unpaired electron and 61% of the atoms' spin on four Ge, its 4 nearest Ge (at first 2.43 Å away) move about 0.1 Å inwards. At a charge of +2, its 4 nearest Ge (at first 2.43 Å away) move by under 0.05 Å on average.", "The charge +1 is stable by only 0.01 eV, which is within this method's error, so it may not be stable at all.", "The remaining notes are on the crystal's structure and ground state.", "Another structure of this formula, a measured one (COD 9011999) in space group Fd-3m too but with its atoms arranged differently, lies 44 meV per atom below the crystal.", "At its size, the gap in r²SCAN is typically 20 to 40% too narrow, by our tests, and can be under half the real one."]}, "run_times": {"this_property": ["Our DFT code, r²SCAN single point (34 atoms, 16 k-points): 17 s on 4 vCPUs (AMD EPYC).", "Our DFT code, HSE06 single point with band energies (34 atoms, 16 k-points, bands at 1 k-point): 1.9 min on 32 vCPUs (AMD EPYC).", "Our DFT code, r²SCAN single point with band energies (34 atoms, 3×3×3 k-mesh, bands at 4 k-points): 10 s on 16 vCPUs (AMD EPYC).", "Our DFT code, r²SCAN DFPT Γ-point phonons, permittivity and Born charges with their ground state (34 atoms, 3×3×3 k-mesh, 4×4×4 k-mesh for the density and further k-points of its own for the field's response): 4.8 min on 16 vCPUs (AMD EPYC).", "pydefect, finite-size charge corrections, 29 runs: 2 to 4 s each on 4 vCPUs, summing to 72 s.", "Its runs, timed or not, include those on the perfect crystal, and the semilocal search for the defect's structures."]}}